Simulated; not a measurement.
{"formula": "Ca2ZrTiSi2O10", "space_group": "P-1", "property": "point defect", "of": {"defect": "La on Ca's site"}, "method": {"name": "HSE06 supercell at one k-point, with the atoms held where r²SCAN left them after a search in PBEsol, and corrected for its size", "program": "VASP 6.6.1, with our DFT code for the band gap and the permittivities, and pydefect 0.10.1 for the correction"}, "notes": ["Charges from +1 to −1 were calculated, in a supercell of 80 atoms whose images lie 10.2 Å apart. There, at one mean-value k-point, away from Γ, VASP relaxed ten defect structures with PBEsol, and then, with r²SCAN, the best at each charge that the defect held. A relaxation stops, often at its first step in the second functional, once it is predicted to gain under 4 meV more in the first or 8 meV in the second, and that gain is counted. One that runs out of steps may have up to 50 meV left. The size correction (after Kumagai and Oba) uses a static permittivity of 12 to 28 by axis.", "Only the nearest neighbours are listed, so longer bonds may be left out.", "In such a compound of Ti, HSE06's gap may be too wide as well as too narrow, and the levels' depths err with it.", "The remaining notes are on the crystal's structure and ground state.", "In a wide-gap oxide of Ti, V, Nb, Ta, Mo or W, the gap in r²SCAN is typically 0 to 15% below the measured edge of absorption, by our tests."], "caution": "Some of these results are doubtful; see the notes after them.", "values": {"host_band_gap_eV": 5.01, "stable_charges": [1, 0], "further_charges_may_be_stable": true, "transition_levels": [{"charges": "+1/0", "above_valence_band_eV": 3.97, "below_conduction_band_eV": 1.04}]}, "structure": {"cell": {"a": 5.415, "b": 5.583, "c": 7.252, "alpha": 104.26, "beta": 102.65, "gamma": 106.41}, "sites": [["Ca", "2i", 0.3373, 0.6684, 0.7041], ["Zr", "1a", 0, 0, 0], ["Ti", "1b", 0, 0, 0.5], ["Si", "2i", 0.323, 0.6858, 0.2556], ["O", "2i", 0.0876, 0.9294, 0.7379], ["O", "2i", 0.0943, 0.6815, 0.3733], ["O", "2i", 0.2724, 0.3915, 0.1113], ["O", "2i", 0.323, 0.8888, 0.1289], ["O", "2i", 0.3894, 0.2396, 0.5691]], "relaxed_in": "r²SCAN", "starting_structure": "a calculated one from the Materials Project"}, "ground_state": {"method": "r²SCAN", "program": "our DFT code", "energy_above_hull_meV_per_atom": 10, "magnetic_order": "none"}, "notes_on_the_results": {"notes": ["VASP then ran HSE06 on two of the defect's structures and on the perfect cell, with the atoms held. Those are the states that were stable in r²SCAN or might become so, with any other spin that lay lowest in PBEsol but that neither of the two could hold, and the hybrid hasn't tested any other charge. The valence-band top is the perfect cell's highest level, moved by r²SCAN's step from its k-point to the true top, and the gap of 5.0 eV is HSE06's by our DFT code.", "As the Fermi level rises through the gap, the defect's charge goes from +1 to 0. (+1/0) lies 3.97 eV above the valence-band top and 1.04 eV below the conduction-band bottom. No negative state was found to be stable in the gap (but no starting structure put a second electron into the first one's distortion).", "Counting from the valence-band top, the study from r²SCAN's energies, in the same gap, has (+1/0) at 3.83 eV. That study's energy at a charge of 0 isn't plain r²SCAN's, whose self-interaction tends to spread a carrier. The trapped electron's energy is taken from its orbital, as calculated in the same structure without that carrier.", "At a charge of +1, it has 6 O at 2.29 to 2.58 Å, where Ca had 6 O at 2.26 to 2.50 Å. At a charge of 0, with one unpaired electron and 94% of the atoms' spin on one Ti, it has 6 O at 2.30 to 2.61 Å, where Ca had 6 O at 2.26 to 2.50 Å.", "With self-interaction taken out, the study in r²SCAN traps an electron 1.19 eV from the conduction-band bottom, at a charge of 0. Methods can differ by half an eV or more on such a carrier, even on one structure.", "Where La has a partly filled d or f shell, its levels are less sure, since its structures and spins come from semilocal functionals, and a hybrid too can misplace such a shell. At a charge of −1 the extra electrons spread widely from each of the search's usual starting structures that settled in PBEsol, whose conduction band lies too low. A DX centre isn't ruled out."], "on_the_method": {"known_error": "Twenty donors' levels were 0.13 eV from measured ones on average, but the eight deeper than 0.1 eV were 0.3 off and the worst 1.2."}}, "run_times": {"this_property": ["Our DFT code, r²SCAN single point (16 atoms, 60 k-points): 15 s on 4 vCPUs (Intel Xeon).", "Our DFT code, HSE06 single point with band energies (16 atoms, 36 k-points, bands at 2 k-points): 55 s on 16 vCPUs (AMD EPYC).", "Our DFT code, r²SCAN single point with band energies (16 atoms, 120 k-points, bands at 4 k-points): 9 s on 16 vCPUs (AMD EPYC).", "Our DFT code, r²SCAN DFPT Γ-point phonons, permittivity and Born charges with their ground state (16 atoms, 60 k-points, further k-points of its own for the field's response): 39 s on 16 vCPUs (AMD EPYC).", "pydefect, finite-size charge corrections, 17 runs: 2 to 4 s each on 4 vCPUs, summing to 39 s.", "Its runs, timed or not, include those on the perfect crystal, and the semilocal search for the defect's structures."]}}